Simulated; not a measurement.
{"formula": "Ga2GeO5", "space_group": "Pnnm", "property": "surface energy and band edges", "of": {"face": "(0 1 1)", "termination": "O, with GaO2 at 0.18 Å beneath it as cut"}, "method": {"name": "r²SCAN on a slab, with HSE06 for the band edges that are marked so", "program": "dft", "known_error": "In our tests on ten faces, ionisation energies were on average 0.4 eV off in HSE06 and 0.8 in r²SCAN, and up to 1.1 and 1.7 too low (MgO), and seven faces' affinities 0.3 and 0.4 eV off on average, and up to 0.9 and 1.2; the surface energy is untested."}, "notes": ["The band edges are the crystal's own, and leave out the face's states in the gap.", "The cut breaks 14.6 Ga–O (1.89 to 1.99 Å) bonds per nm², for the two new faces together.", "The slab is bare and stoichiometric. A learned potential (PET-OMat) chose its cut and starting positions, from which r²SCAN relaxed it, with its middle held. A reconstruction may have been missed.", "The remaining notes are on the crystal's structure and ground state.", "The gap in r²SCAN is typically 20 to 30% too narrow, by our tests."], "values": {"surface_energy_J_per_m2": 1.28, "ionisation_energy_eV": 7.88, "electron_affinity_eV": 4.59, "ionisation_energy_hse06_eV": 8.72, "electron_affinity_hse06_eV": 4.24, "gap_at_face_eV": 2.86, "filled_surface_states_above_valence_top_eV": 0.43, "tensile_surface_stress_averaged_over_directions_N_per_m": -0.7, "outer_atoms_move_out_from_slab_middle_A": {"O": 0.17}}, "structure": {"cell": {"a": 8.12, "b": 8.286, "c": 5.842}, "sites": [["Ga", "4e", 0, 0, 0.2437], ["Ga", "4g", 0.1304, 0.3601, 0], ["Ge", "4g", 0.2464, 0.7511, 0], ["O", "4g", 0.0741, 0.1367, 0], ["O", "4g", 0.1003, 0.5983, 0], ["O", "4g", 0.4309, 0.638, 0], ["O", "8h", 0.2289, 0.8732, 0.2439]], "relaxed_in": "r²SCAN", "starting_structure": "a calculated one from the Materials Cloud three-dimensional crystals database, as copied in the data set Massive Atomic Diversity", "slab": {"atoms": 160, "thickness_A": 23.9, "surface_cell": {"a": 8.12, "b": 10.14, "gamma": 90.0}}}, "ground_state": {"method": "r²SCAN", "program": "dft", "energy_above_hull_meV_per_atom": 14, "magnetic_order": "none"}, "run_times": {"this_property": ["The learned potential PET-OMat, first guess at the structure, which DFT may not use (32 atoms): 9 s on 4 vCPUs (Intel Xeon).", "The learned potential PET-OMat, screening and relaxations of candidate slabs, 3 runs (at most 128 atoms): from 1.9 min (1 face) to 10 min (12 faces) on 16 vCPUs (Intel Xeon), summing to 15 min.", "r²SCAN relaxation in a fixed cell, 6 runs (cell with vacuum): from 1.8 min (64 atoms, 6 k-points, 6 steps) to 12 min (160 atoms, 4 k-points, 4 steps) on 16 vCPUs, summing to 53 min.", "r²SCAN single point, 9 runs (cell with vacuum): from 22 s (64 atoms, 6 k-points) to 3.5 min (160 atoms, 6 k-points) on 16 vCPUs (AMD EPYC), summing to 13 min.", "r²SCAN single point, 3 runs (32 atoms): from 16 s (36 k-points) to 17 s (40 k-points) on 4 vCPUs (AMD EPYC), summing to 49 s.", "r²SCAN single point with band energies, 3 runs (cell with vacuum): from 8.2 min (96 atoms, 8 k-points, bands at 18 k-points) to 59 min (160 atoms, 6 k-points, bands at 14 k-points) on 16 vCPUs, summing to 2.0 h.", "r²SCAN single point with band energies (32 atoms, 16 k-points, bands at 1 k-point): 15 s on 4 vCPUs (AMD EPYC).", "HSE06 single point, 2 runs: 59 s (32 atoms, 16 k-points) and 1.8 h (64 atoms, 6 k-points, cell with vacuum) on 16 vCPUs (AMD EPYC).", "HSE06 single point, 2 runs (96 atoms, 4 k-points, cell with vacuum): 98 min to 2.1 h each on 32 vCPUs (AMD EPYC).", "Together these used 203 vCPU-hours.", "These runs were for 3 cuts of its faces together."]}}